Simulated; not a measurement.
{"series": "Pd on Mo's site in different crystals", "what_changes": "the host, in order of its band gap", "about": "These values are gathered from the members' own records, and the series may have further members that aren't given here. A pair of members is compared in the methods that have both. The methods disagree on it if two put it in opposite orders, each by more than any stated margin, and it's otherwise too close to tell if one is within that margin. Signs are counted likewise. A percentage is null where the mean size is within the margin. Agreement between methods doesn't show that they're right.", "quantities": [{"quantity": "the donor level, at which it stops being positive, in eV below the conduction-band bottom", "methods_and_checks": ["Each member is one guest atom in a supercell at one k-point, corrected for the cell's size, and usually by a larger cell in r²SCAN, which in narrow gaps has four. With VASP its structures were searched for in PBEsol and relaxed in r²SCAN, with rVV10 where that is named. The hybrids HSE06 and DD-RSH-CAM, in our DFT code, start mainly from those and from each other's, and r²SCAN's levels are set against HSE06's band edges, so the three aren't independent. Spin–orbit coupling is left out. Where an element has several sites, members may be on different ones. A value that isn't settled is left out, and the members' own records have further doubts. On 104 measured levels r²SCAN was 14% of the gap off on average, which passed our mark. It missed on 3d metals on a site and in Ge. On 105 measured levels HSE06 was 13% of the gap off on average, which passed our mark. It missed on 3d metals on a site, on interstitials and in Ge. On 98 measured levels DD-RSH-CAM was 16% of the gap off on average, which passed our mark. It missed on 3d metals on a site, on interstitials, in Ge, on single acceptors, on interstitial hydrogen and on 3d metals. The tests of the method as it's run here weren't blind: the calculation, and our rules for which values count, were refined after results on those cases had been seen, though nothing was fitted to them. In earlier blind tests against measurement, all three passed our mark on hydrogen and missed it on single donors, and r²SCAN passed it on 3d metals and missed it on single acceptors. A level in the gap is never negative, so the tally of signs says nothing here."], "members": [{"member": "MoTe2 (P6_3/mmc)", "note": "It isn't settled in HSE06 and DD-RSH-CAM. At a charge of +2 the larger supercell gave no usable energy for its lowest state.", "r²SCAN+rVV10": 0.74}, {"member": "MoSe2 (P6_3/mmc)", "r²SCAN+rVV10": 1.07, "HSE06": 1.21, "DD-RSH-CAM": 1.18}, {"member": "MoS2 (P6_3/mmc)", "r²SCAN+rVV10": 1.28, "HSE06": 1.26, "DD-RSH-CAM": 1.27}, {"member": "MoS2 (R3m)", "note": "None was found in HSE06 and DD-RSH-CAM.", "r²SCAN+rVV10": 1.26}], "agreement": {"margin": 0.05, "all methods": {"on_each_member's_sign": {"agree": 2, "disagree": 0}, "on_each_pair's_order": {"agree": 0, "disagree": 0, "too_close_to_tell": 1}}, "HSE06 against r²SCAN+rVV10": {"on_each_member's_sign": {"agree": 2, "disagree": 0}, "on_each_pair's_order": {"agree": 0, "disagree": 0, "too_close_to_tell": 1}, "mean_difference": 0.06, "mean_absolute_difference_as_percent_of_the_mean_size": 6.8, "mean_absolute_difference_in_changes_between_members_as_percent_of_their_mean_size": 76.2}, "DD-RSH-CAM against r²SCAN+rVV10": {"on_each_member's_sign": {"agree": 2, "disagree": 0}, "on_each_pair's_order": {"agree": 1, "disagree": 0}, "mean_difference": 0.05, "mean_absolute_difference_as_percent_of_the_mean_size": 5.1, "mean_absolute_difference_in_changes_between_members_as_percent_of_their_mean_size": 57.1}}}, {"quantity": "the acceptor level, at which it turns negative, in eV above the valence-band top", "methods_and_checks": ["Each member is one guest atom in a supercell at one k-point, corrected for the cell's size, and usually by a larger cell in r²SCAN, which in narrow gaps has four. With VASP its structures were searched for in PBEsol and relaxed in r²SCAN, with rVV10 where that is named. The hybrids HSE06 and DD-RSH-CAM, in our DFT code, start mainly from those and from each other's, and r²SCAN's levels are set against HSE06's band edges, so the three aren't independent. Spin–orbit coupling is left out. Where an element has several sites, members may be on different ones. A value that isn't settled is left out, and the members' own records have further doubts. On 104 measured levels r²SCAN was 14% of the gap off on average, which passed our mark. It missed on 3d metals on a site and in Ge. On 105 measured levels HSE06 was 13% of the gap off on average, which passed our mark. It missed on 3d metals on a site, on interstitials and in Ge. On 98 measured levels DD-RSH-CAM was 16% of the gap off on average, which passed our mark. It missed on 3d metals on a site, on interstitials, in Ge, on single acceptors, on interstitial hydrogen and on 3d metals. The tests of the method as it's run here weren't blind: the calculation, and our rules for which values count, were refined after results on those cases had been seen, though nothing was fitted to them. In earlier blind tests against measurement, all three passed our mark on hydrogen and missed it on single donors, and r²SCAN passed it on 3d metals and missed it on single acceptors. A level in the gap is never negative, so the tally of signs says nothing here."], "members": [{"member": "MoTe2 (P6_3/mmc)", "note": "It isn't settled in HSE06 and DD-RSH-CAM. At a charge of +2 the larger supercell gave no usable energy for its lowest state.", "r²SCAN+rVV10": 0.78}, {"member": "MoSe2 (P6_3/mmc)", "r²SCAN+rVV10": 0.66, "HSE06": 0.62, "DD-RSH-CAM": 0.62}, {"member": "MoS2 (P6_3/mmc)", "r²SCAN+rVV10": 0.66, "HSE06": 0.48, "DD-RSH-CAM": 0.47}, {"member": "MoS2 (R3m)", "r²SCAN+rVV10": 0.61, "HSE06": 0.47, "DD-RSH-CAM": 0.49}], "agreement": {"margin": 0.05, "all methods": {"on_each_member's_sign": {"agree": 3, "disagree": 0}, "on_each_pair's_order": {"agree": 0, "disagree": 0, "too_close_to_tell": 3}}, "HSE06 against r²SCAN+rVV10": {"on_each_member's_sign": {"agree": 3, "disagree": 0}, "on_each_pair's_order": {"agree": 0, "disagree": 0, "too_close_to_tell": 3}, "mean_difference": -0.12, "mean_absolute_difference_as_percent_of_the_mean_size": 18.7, "mean_absolute_difference_in_changes_between_members_as_percent_of_their_mean_size": null}, "DD-RSH-CAM against r²SCAN+rVV10": {"on_each_member's_sign": {"agree": 3, "disagree": 0}, "on_each_pair's_order": {"agree": 0, "disagree": 0, "too_close_to_tell": 3}, "mean_difference": -0.117, "mean_absolute_difference_as_percent_of_the_mean_size": 18.1, "mean_absolute_difference_in_changes_between_members_as_percent_of_their_mean_size": null}}}, {"quantity": "formation energy from the elements at 0 K, with the Fermi level in mid-gap, in eV", "methods_and_checks": ["The guest comes from its element at 0 K, and any atom that it replaces returns to its own, so no compound limits their chemical potentials. The Fermi level is in the middle of HSE06's gap, and each method has its own lowest charge there. The elements have r²SCAN's structures and magnetic orders in each method, but for weak moments and moves worth under 0.05 eV, and any change that r²SCAN found in a larger supercell is added in each. Unless it's noted otherwise, the r²SCAN and rev-vdW-DF2 values are VASP's, shifted by our DFT code's difference from it on single points in r²SCAN. The HSE06 value comes from the same code and supercells as its levels, with no dispersion forces. The rev-vdW-DF2 value comes from single points in VASP on r²SCAN's structures and spins, at each charge within 0.5 eV of the lowest in r²SCAN. HSE06's and rev-vdW-DF2's formation energies haven't been checked against measurements."], "members": [{"member": "MoTe2 (P6_3/mmc)", "note": "At a charge of +2 the larger supercell gave no usable energy for its lowest state.", "r²SCAN+rVV10": 2.09, "rev-vdW-DF2": 2.02}, {"member": "MoSe2 (P6_3/mmc)", "note": "The charge in mid-gap is −1 in r²SCAN+rVV10, −1 in HSE06, 0 in rev-vdW-DF2. HSE06's value rests on elemental Mo and Pd, and a hybrid is poorly suited to a metal with partly filled d bands.", "r²SCAN+rVV10": 4.02, "HSE06": 3.89, "rev-vdW-DF2": 3.83}, {"member": "MoS2 (P6_3/mmc)", "note": "HSE06's value rests on elemental Mo and Pd, and a hybrid is poorly suited to a metal with partly filled d bands.", "r²SCAN+rVV10": 5.09, "HSE06": 5.08, "rev-vdW-DF2": 4.9}, {"member": "MoS2 (R3m)", "note": "HSE06's value rests on elemental Mo and Pd, and a hybrid is poorly suited to a metal with partly filled d bands.", "r²SCAN+rVV10": 5.07, "HSE06": 5.04, "rev-vdW-DF2": 4.89}], "agreement": {"margin": 0.1, "all methods": {"on_each_member's_sign": {"agree": 4, "disagree": 0}, "on_each_pair's_order": {"agree": 5, "disagree": 0, "too_close_to_tell": 1}}, "rev-vdW-DF2 against r²SCAN+rVV10": {"on_each_member's_sign": {"agree": 4, "disagree": 0}, "on_each_pair's_order": {"agree": 5, "disagree": 0, "too_close_to_tell": 1}, "mean_difference": -0.157, "mean_absolute_difference_as_percent_of_the_mean_size": 3.9, "mean_absolute_difference_in_changes_between_members_as_percent_of_their_mean_size": 3.7}, "HSE06 against r²SCAN+rVV10": {"on_each_member's_sign": {"agree": 3, "disagree": 0}, "on_each_pair's_order": {"agree": 2, "disagree": 0, "too_close_to_tell": 1}, "mean_difference": -0.0567, "mean_absolute_difference_as_percent_of_the_mean_size": 1.2, "mean_absolute_difference_in_changes_between_members_as_percent_of_their_mean_size": 11.2}}}]}